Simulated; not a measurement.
{"formula": "MnAl2Te4", "space_group": "I-42m", "property": "lattice thermal conductivity", "of": {"temperature_K": 300}, "method": {"name": "the phonons' Boltzmann equation with three-phonon, four-phonon and isotope scattering but none by spins, and wave-like tunnelling between branches, on forces from r²SCAN+rVV10", "program": "The DFT code, phono3py 4.13 and FourPhonon 1.3, with our own scripts for the force constants", "known_error": "In our test of r²SCAN near 300 K on 44 crystals that are bonded in three dimensions, it lay typically 13% above single crystals' measured values and 50% above polycrystals', and one in ten was off by a factor of 2. None of those was a metal or a magnet, or held hydrogen."}, "notes": ["The crystal is taken as perfectly ordered, and any mixing of its elements on one kind of site, as in a solid solution, would usually lower the conductivity, and greatly if their masses differ widely.", "The conductivity is a mean over directions, for the perfect lattice as it is at 0 K, whether or not that survives to this temperature.", "The force constants were fitted to the forces in 72 randomly displaced supercells, with Born charges found by perturbation theory with PBEsol+U, on the crystal as relaxed in that, with a U of 3.9 eV on Mn.", "The strongest bonds set the cubic forces' share, which says little of a loosely held atom.", "The carriers' medians are weighted by the heat that each mode carries, and that of the free path needn't be the product of the other two. These medians follow whichever modes still carry the heat, so more scattering can raise them.", "Branches are counted from the lowest at each wavevector.", "The phonons' mesh has 1,690 wavevectors, and a listed mode's share of the heat is that of all its equivalent wavevectors together. The modes nearest Γ also stand for the longer waves that the mesh misses, so their shares, and those of the lowest frequencies, depend on the mesh.", "Tunnelling between branches is in the conductivity, and is left out of the shares of the heat and of the medians.", "The grains' walls are taken to scatter every phonon. The values by axis within one grain have the bulk crystal's tunnelling.", "The heat capacity and the diffusivity too are the vibrations' alone.", "Wavevectors q are in the reciprocal axes of the conventional cell.", "The values leave out spin–orbit coupling.", "The remaining notes are on the crystal's structure and ground state.", "A real form can lie above another if it is made at high pressure or temperature. DFT can also misrank two forms, as r²SCAN puts rutile above anatase, and hcp Co above bcc.", "Without a U, the gap in r²SCAN+rVV10 of a compound with moments on an open d shell can be several times too narrow.", "With spin–orbit coupling a gap in r²SCAN+rVV10 is usually too narrow, so it needn't be nearer the real one than the gap without.", "r²SCAN+rVV10 can choose the wrong magnetic order, or give one to a crystal that really has none."], "caution": "The crystal's structure or ground state is in some doubt; see the notes after the results.", "structure": {"cell": {"a": 5.928, "c": 12.443}, "sites": [["Mn", "2a", 0, 0, 0], ["Al", "4d", 0, 0.5, 0.25], ["Te", "8i", 0.2306, 0.2306, 0.3783]], "relaxed_in": "r²SCAN+rVV10", "starting_structure": "a calculated one from the Materials Project"}, "values": {"conductivity_W_per_m_K": 6.4, "conductivity_by_axis_W_per_m_K": {"a": 7.7, "b": 7.7, "c": 3.9}, "isotopically_pure_conductivity_W_per_m_K": 6.6, "conductivity_in_100_nm_grains_W_per_m_K": 3.8, "conductivity_by_axis_within_one_100_nm_grain_W_per_m_K": {"a": 4.7, "b": 4.7, "c": 2.0}, "frequency_below_which_heat_is_carried_in_100_nm_grains_cm-1": {"50%": 49, "90%": 107}, "percent_of_heat_by_the_lowest_three_branches_in_100_nm_grains": 56, "lattice_thermal_diffusivity_mm2_per_s": 5.2, "isochoric_heat_capacity_MJ_per_m3_K": 1.24, "heat_carriers": {"median_free_path_nm": 61, "median_speed_km_per_s": 1.7, "median_lifetime_ps": 32, "percent_of_heat_capacity_that_carries_half_the_heat": 2.7}, "frequency_below_which_heat_is_carried_cm-1": {"50%": 38, "90%": 80}, "percent_of_heat_by_frequency_cm-1": {"0 to 20": 18, "20 to 40": 37, "40 to 60": 20, "60 to 80": 16, "80 to 100": 4, "100 to 120": 1, "120 to 140": 1, "over 140": 4}, "percent_of_heat_by_branch": {"1": 26, "2": 26, "3": 19, "4": 4, "5": 4, "6": 6, "7 to 21": 16}, "modes_that_carry_the_most_heat": [{"branch": 3, "at": "q = (1/13, 0, 0)", "equivalent_wavevectors": 4, "frequency_cm-1": 14, "speed_km_per_s": 3.3, "lifetime_ps": 180, "percent_of_heat": 2.2}, {"branch": 2, "at": "q = (1/13, 0, 0)", "equivalent_wavevectors": 4, "frequency_cm-1": 11, "speed_km_per_s": 2.5, "lifetime_ps": 260, "percent_of_heat": 1.9}, {"branch": 3, "at": "q = (1/13, 0, 1/5)", "equivalent_wavevectors": 8, "frequency_cm-1": 23, "speed_km_per_s": 3.2, "lifetime_ps": 68, "percent_of_heat": 1.6}, {"branch": 2, "at": "q = (1/13, 0, 1/5)", "equivalent_wavevectors": 8, "frequency_cm-1": 17, "speed_km_per_s": 2.4, "lifetime_ps": 120, "percent_of_heat": 1.6}, {"branch": 1, "at": "q = (1/13, 0, 0)", "equivalent_wavevectors": 4, "frequency_cm-1": 9, "speed_km_per_s": 2.0, "lifetime_ps": 330, "percent_of_heat": 1.6}, {"branch": 1, "at": "q = (1/13, 0, 1/5)", "equivalent_wavevectors": 8, "frequency_cm-1": 11, "speed_km_per_s": 1.6, "lifetime_ps": 220, "percent_of_heat": 1.4}, {"branch": 1, "at": "q = (2/13, 1/13, 0)", "equivalent_wavevectors": 8, "frequency_cm-1": 17, "speed_km_per_s": 2.7, "lifetime_ps": 110, "percent_of_heat": 1.4}, {"branch": 3, "at": "q = (1/13, 1/13, 1/5)", "equivalent_wavevectors": 8, "frequency_cm-1": 30, "speed_km_per_s": 3.5, "lifetime_ps": 53, "percent_of_heat": 1.4}], "heat_capacity_weighted_anharmonic_linewidth_percent_of_frequency": 0.71, "cubic_forces_at_classical_thermal_displacements_percent_of_harmonic": 19, "four_phonon_percent_of_heat_carrying_phonons_scattering": 11, "tunnelling_percent_of_conductivity": 1}, "ground_state": {"method": "r²SCAN+rVV10", "program": "dft", "energy_above_hull_meV_per_atom": 10, "magnetic_order": "antiferromagnetic"}, "notes_on_the_results": {"notes": ["The forces are those of the antiferromagnetic state that was calculated, at 0 K. Its spins then have less symmetry than the crystal, so the fit averages the force constants over their domains, and misses the harmonic forces by 0.8%. Heat that the spins carry is left out, and so is their scattering of phonons. That scattering would lower the lattice's part, above all where the spins are disordered. In our test at 300 K, MnF₂, MnO and MnTe, and NiO and Fe₂O₃ with a U, came out at 0.7 to 1.4 times their measured conductivities, but Cr₂O₃ at 3.4 times.", "The conductivity would be 15% higher without four-phonon scattering, and 3% lower in the relaxation-time approximation.", "Our own correction for the longest sound waves, which phono3py's mesh samples poorly, gives 7% of the conductivity.", "By the fitted force constants, the lowest optical mode at Γ is 62 cm⁻¹, moving the atoms mostly perpendicular to c, with 81% of its kinetic energy on Te and 10% on Mn; and the lowest mode of the waves that double the cell, at q = (1/2, 1/2, 0), is 38 cm⁻¹, with 76% of its kinetic energy on Te and 19% on Mn. Under 40 cm⁻¹ the fit can be off by tens of cm⁻¹, and can hide a weak instability.", "A separate calculation of its harmonic spectrum, by frozen waves, found no imaginary mode at its own wavevectors.", "The remaining notes are on the crystal's structure and ground state.", "The crystal lies 10 meV per atom above another structure of this formula, one built by analogy with a form of MnIn₂Te₄, in space group I-4."]}, "run_times": {"this_property": ["Drawing of randomly displaced supercells: 1 s on 4 vCPUs (Intel Xeon).", "r²SCAN+rVV10 single point, 76 runs (spin-polarised): from 20 s (56 atoms, 3 k-points) to 1.9 min (70 atoms, 12 k-points) on 16 vCPUs (AMD EPYC), summing to 52 min.", "PBEsol+U single point (14 atoms, 24 k-points, spin-polarised): 18 s on 4 vCPUs (AMD EPYC).", "PBEsol+U single point (14 atoms, 98 k-points, spin-polarised): 16 s on 16 vCPUs (AMD EPYC).", "PBEsol+U relaxation (14 atoms, 24 k-points, spin-polarised, 5 steps): 14 s on 16 vCPUs (AMD EPYC).", "PBEsol+U single point with band energies, 3 runs (14 atoms, 98 k-points, spin-polarised): from 21 s (bands at 15 k-points) to 36 s (bands at 64 k-points) on 16 vCPUs (AMD EPYC), summing to 80 s.", "PBEsol+U DFPT permittivity and Born charges with their ground state (14 atoms, 64 k-points, 600-point k-mesh for the field's response in a reduced basis, spin-polarised): 18 min on 32 vCPUs (Intel Xeon).", "phono3py and FourPhonon, phonon Boltzmann transport with three-phonon scattering and randomly sampled four-phonon processes, after a fit of force constants to given forces (7 atoms, 1,690 three-phonon q-points): 6.0 min on 16 vCPUs (AMD EPYC).", "Together these used 26 vCPU-hours."]}}